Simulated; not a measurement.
{"formula": "Sr3Zn3Al", "space_group": "C2/m", "property": "plasma frequency and Fermi velocity", "method": {"name": "r²SCAN", "program": "The DFT code and BoltzTraP2 26.3.1", "known_error": "In our tests on 28 metals, its plasma frequencies missed the measured ones by 13% in the median and were mostly too high, most of all in the magnets Fe and FeSn, at 1.7 and 2.6 times the measured."}, "notes": ["BoltzTraP2 interpolated the bands from 2881 irreducible k-points. The sums over the Fermi surface are at 300 K, without spin–orbit coupling. The plasma frequency is Drude's, unscreened. All electrons are taken to have one mean free path λ, which isn't calculated. Correlations that make electrons heavier are left out.", "These are the figures of the magnetic order that is given, and can change much with that order."], "caution": "The crystal's structure or ground state is in some doubt; see the notes after the results.", "values": {"plasma_frequency_eV": 2.95, "rms_fermi_velocity_1e5_m_per_s": 3.85, "resistivity_times_mean_free_path_1e-16_ohm_m2": 23.9, "lowest_plasma_frequency_eV": 1.78, "highest_plasma_frequency_eV": 3.74, "resistivity_times_mean_free_path_along_best_axis_1e-16_ohm_m2": 15.4, "resistivity_times_mean_free_path_along_worst_axis_1e-16_ohm_m2": 56.0, "spin_polarisation_of_current_percent": 3}, "structure": {"cell": {"a": 11.499, "b": 4.674, "c": 15.745, "beta": 110.76}, "sites": [["Sr", "4i", 0.0384, 0, 0.3901], ["Sr", "4i", 0.104, 0, 0.9212], ["Sr", "4i", 0.2622, 0, 0.2352], ["Zn", "4i", 0.3597, 0, 0.4594], ["Zn", "4i", 0.4074, 0, 0.9204], ["Zn", "4i", 0.4327, 0, 0.7621], ["Al", "4i", 0.2519, 0, 0.6005]], "relaxed_in": "r²SCAN", "starting_structure": "a calculated one from the Alexandria database"}, "ground_state": {"method": "r²SCAN", "program": "dft", "energy_above_hull_meV_per_atom": 13, "magnetic_order": "ferromagnetic", "kind_of_order_is_decided_in_this_method": false}, "notes_on_the_results": {"notes": ["The plasma frequency is 3.74 eV along b, 3.00 at 11° from the normal to the ab plane and 1.78 at 11° from a, with a root mean square of 2.95.", "The resistivity times λ is 15.4 × 10⁻¹⁶ Ω m² along b, 23.4 at 13° from the normal to the ab plane and 56.0 at 13° from a, with a harmonic mean of 23.9.", "The mean plasma frequency is 2.12 eV for the majority spin and 2.05 eV for the minority spin, which add in squares. In these sums the two spins have 0.31 and 0.33 states per eV and atom, with root-mean-square velocities of 3.97 and 3.74 × 10⁵ m/s. With one relaxation time, the current's spin polarisation is 3%, in favour of the majority spin.", "The remaining notes are on the crystal's structure and ground state.", "The magnetic order is undecided, since no order with opposed spins was tried. DFT often gives a metal weak moments that the real one lacks, so this one's may not be real."]}, "run_times": {"this_property": ["r²SCAN single point with band energies, 11 runs (14 atoms, 288 k-points, spin-polarised): from 59 s (bands at 64 k-points) to 3.3 min (bands at 1,030 k-points) on 16 vCPUs (AMD EPYC), summing to 22 min.", "BoltzTraP2, band interpolation and Boltzmann transport, 5 runs (14 atoms, 18 bands): from 3 s (64 irreducible k-points) to 44 s (2,881 irreducible k-points) on 4 vCPUs (AMD EPYC), summing to 63 s.", "Together these used 6.0 vCPU-hours."]}}